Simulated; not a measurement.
{"formula": "Ba4Si23", "space_group": "Pm-3n", "property": "surface energy and work function", "of": {"face": "(1 1 0)", "termination": "half a plane of BaSi, with Si at 0.53 Å beneath it as cut"}, "method": {"name": "r²SCAN on a slab", "program": "dft", "known_error": "In our r²SCAN tests, work functions were 0.2 eV too low on average and up to 0.7 (37 faces of 16 crystals), and five elements' mean surface energies within 21% of measurement; compounds' are untested."}, "notes": ["The surface stress is rough: in our test on one face of a metal, it went from 0.8 to 1.9 N/m with the mesh and the thickness.", "The cut leaves half of one plane on each side, and a face that ends in a whole plane can have very different values.", "The cut breaks 31.7 Ba–Si (3.51 to 3.97 Å) and 7.9 Si–Si (2.32 to 2.41 Å) bonds per nm², for the two new faces together.", "The slab is bare and stoichiometric. A learned potential (PET-OMat) chose its cut and starting positions, from which r²SCAN relaxed it. A reconstruction may have been missed, and no other thickness was tried.", "The remaining notes are on the crystal's structure and ground state.", "The measured crystal that matches it was made under high pressure, and may be only metastable at normal pressure."], "caution": "Some of these results are doubtful; see the notes after them.", "structure": {"cell": {"a": 10.354}, "sites": [["Ba", "2a", 0, 0, 0], ["Ba", "6c", 0.25, 0, 0.5], ["Si", "6d", 0.25, 0.5, 0], ["Si", "16i", 0.1854, 0.1854, 0.1854], ["Si", "24k", 0, 0.1211, 0.3065]], "relaxed_in": "r²SCAN", "starting_structure": "a measured one from the Crystallography Open Database", "slab": {"atoms": 108, "thickness_A": 14.6, "surface_cell": {"a": 10.35, "b": 14.64, "gamma": 90.0}}}, "values": {"surface_energy_J_per_m2": 0.54, "work_function_eV": 3.68, "tensile_surface_stress_averaged_over_directions_N_per_m": 1.7, "outer_atoms_move_out_from_slab_middle_A": {"Ba": -0.14, "Si": 0.0}}, "ground_state": {"method": "r²SCAN", "program": "dft", "energy_above_hull_meV_per_atom": 71, "magnetic_order": "none"}, "notes_on_the_results": {"notes": ["Relaxing moves Ba atoms by up to 1.2 Å, so the values are of a face that has rearranged, and may no longer end as it was cut.", "Another cut of this face gives 0.53 J/m², as the mean of its two sides.", "Another cut of this face gives 0.51 J/m², as the mean of its two sides."]}, "run_times": {"this_property": ["The learned potential PET-OMat, first guess at the structure, which DFT may not use (54 atoms): 10 s on 4 vCPUs (AMD EPYC).", "The learned potential PET-OMat, screening and relaxations of candidate slabs, 4 runs: from 2.1 min (at most 112 atoms, 1 face) to 4.6 min (at most 200 atoms, 3 faces) on 16 vCPUs (AMD EPYC), summing to 11 min.", "r²SCAN relaxation in a fixed cell, 6 runs (cell with vacuum): from 61 s (54 atoms, 16 k-points, 7 steps) to 9.3 min (162 atoms, 9 k-points, 10 steps) on 16 vCPUs (AMD EPYC), summing to 22 min.", "r²SCAN single point, 9 runs: from 41 s (54 atoms, 252 k-points) to 7.2 min (162 atoms, 16 k-points, cell with vacuum) on 16 vCPUs, summing to 22 min.", "Together these used 15 vCPU-hours.", "These runs were for 6 cuts of its faces together."]}}